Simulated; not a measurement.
{"formula": "Hf3O3N2", "space_group": "Cm", "property": "point defect", "of": {"defect": "O on N's site", "site": ["N", "2a", 0.1591, 0, 0.5114]}, "method": {"name": "DD-RSH-CAM supercell at one k-point, with the atoms held where r²SCAN left them after a search in PBEsol, and corrected for its size", "program": "VASP 6.6.1, with our DFT code for the band gap and the permittivities, and pydefect 0.10.1 for the correction", "known_error": "This sort of defect wasn't checked systematically, but donors' levels deeper than 0.1 eV were 0.4 eV from measured ones on average, and anion vacancies' 0.2 eV."}, "notes": ["The remaining notes are on the crystal's structure and ground state.", "The gap in r²SCAN is typically 20 to 30% too narrow, by our tests."], "caution": "Some of these results are doubtful; see the notes after them.", "structure": {"cell": {"a": 10.465, "b": 4.037, "c": 10.541, "beta": 90.37}, "sites": [["Hf", "2a", 0, 0, 0], ["Hf", "2a", 0.0023, 0, 0.378], ["Hf", "2a", 0.0527, 0, 0.6809], ["Hf", "2a", 0.6686, 0, 0.1891], ["Hf", "2a", 0.7135, 0, 0.5004], ["Hf", "2a", 0.7164, 0, 0.8716], ["O", "2a", 0.1076, 0, 0.1846], ["O", "2a", 0.1689, 0, 0.866], ["O", "2a", 0.8147, 0, 0.3211], ["O", "2a", 0.8191, 0, 0.0563], ["O", "2a", 0.9043, 0, 0.5531], ["O", "2a", 0.9083, 0, 0.8248], ["N", "2a", 0.1591, 0, 0.5114], ["N", "2a", 0.5565, 0, 0.3553], ["N", "2a", 0.5621, 0, 0.0102], ["N", "2a", 0.6225, 0, 0.6931]], "relaxed_in": "r²SCAN", "starting_structure": "a calculated one from the Alexandria database"}, "values": {"stable_charges": null, "transition_levels": null}, "ground_state": {"method": "r²SCAN", "program": "our DFT code", "energy_above_hull_meV_per_atom": 20, "magnetic_order": "none"}, "notes_on_the_results": {"notes": ["Charges from +1 to −1 were calculated, in a supercell of 80 atoms whose images lie 10.5 Å apart. There, at one mean-value k-point, away from Γ, VASP relaxed ten defect structures with PBEsol, and then, with r²SCAN, the best at each charge that the defect held. A relaxation stops, often at its first step in the second functional, once it is predicted to gain under 4 meV more in the first or 8 meV in the second, and that gain is counted. One that runs out of steps may have up to 50 meV left. The size correction (after Kumagai and Oba) uses a static permittivity of 12 to 22 by axis. Of three sites it is on the one that is lowest at a charge of +1, by 0.20 and 0.20 eV in PBEsol. Its other charges were started only there, and on another site its levels may differ. Of the four sites that N has, only three were calculated.", "VASP then ran DD-RSH-CAM on two of the defect's structures and on the perfect cell, with the atoms held. Those are the states that were stable in r²SCAN or might become so, and the hybrid hasn't tested any other charge. The valence-band top is the perfect cell's highest level, moved by r²SCAN's step from its k-point to the true top, and the gap of 5.2 eV is DD-RSH-CAM's by our DFT code. These values leave out spin–orbit coupling, which narrows the ground state's gap by 0.03 eV. DD-RSH-CAM's share of exact exchange falls from 100% at short range to 20% at long range, which is the inverse of the crystal's electronic permittivity, and is half way between at 0.3 Å. Where a band edge is made of d levels whose shell isn't full, DD-RSH-CAM's gap can be far too wide: by 1 to 3 eV in the monoxides from MnO to NiO (Liu et al., 2020, J. Phys.: Condens. Matter 32, 015502). In our tests it is 0.7 eV too wide in TiO₂, whose shell is empty, and in LiCoO₂, whose cobalt has no moment, it is 6.5 eV where HSE06 gives 4.2.", "Its levels in DD-RSH-CAM aren't settled, since at a charge of 0 a carrier has a wide orbital, which in so small a cell gains up to 0.3 eV too much by exchange with itself.", "Counting from the valence-band top, the study from r²SCAN's energies, in HSE06's gap of 4.4 eV, has (+1/0) at 4.22 eV. That puts (+1/0) 0.21 eV below HSE06's conduction-band bottom. That study's energy at a charge of 0 isn't plain r²SCAN's, whose self-interaction tends to spread a carrier. The trapped electron's energy is taken from its orbital, as calculated in the same structure without that carrier. Not all of that study's levels are settled.", "These further numbers aren't settled. By DD-RSH-CAM's own states, at +1 and 0, (+1/0) lies 0.30 eV below the conduction-band bottom. The energy of so spread an electron depends on the cell. At its one k-point, the perfect crystal's lowest empty level lies 0.16 eV above the conduction-band bottom, and the electron gains up to 0.34 eV by exchange with itself.", "The remaining notes are on the crystal's structure and ground state.", "The crystal lies 20 meV per atom above another structure of this formula, one from our own calculations in space group Cmc2_1."]}, "run_times": {"this_property": ["Our DFT code, r²SCAN DFPT permittivity and Born charges with their ground state (16 atoms, 48 k-points, further k-points of its own for the field's response): 32 s on 16 vCPUs (AMD EPYC).", "Our DFT code, RPA@r²SCAN dielectric matrix at one q-point with its ground state (16 atoms, 3 k-points, 929 empty bands, 150 eV screening cutoff): 31 s on 16 vCPUs (AMD EPYC).", "Our DFT code, DD-RSH-CAM single point (16 atoms, 24 k-points): 82 s on 16 vCPUs (AMD EPYC).", "Our DFT code, DD-RSH-CAM's screened stand-in single point with band energies (16 atoms, 24 k-points, bands at 3 k-points): 1.7 min on 16 vCPUs (AMD EPYC).", "Our DFT code, r²SCAN single point (16 atoms, 48 k-points): 20 s on 4 vCPUs (AMD EPYC).", "Our DFT code, HSE06 single point with band energies (16 atoms, 24 k-points, bands at 3 k-points): 87 s on 16 vCPUs (AMD EPYC).", "Our DFT code, r²SCAN single point with band energies (16 atoms, 98 k-points, bands at 4 k-points): 25 s on 4 vCPUs (AMD EPYC).", "Our DFT code, r²SCAN DFPT Γ-point phonons, permittivity and Born charges with their ground state (16 atoms, 48 k-points, further k-points of its own for the field's response): 89 s on 16 vCPUs (AMD EPYC).", "pydefect, finite-size charge corrections, 14 runs: 2 to 3 s each on 4 vCPUs, summing to 31 s.", "Its runs, timed or not, include those on the perfect crystal, and the semilocal search for the defect's structures."]}}